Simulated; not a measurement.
{"formula": "Sr2Ag2Ge", "space_group": "C2/m", "property": "orbital make-up of the electronic states", "method": {"name": "r²SCAN, with Löwdin's projections of the states", "program": "our DFT code", "known_error": "In our tests on 61 crystals, our DFT code and VASP agreed within 0.05 eV on a centre and 1 point on a share nine times in ten, but another choice of orbitals often changes a share by 10 to 60% of itself, and typically moves a centre by 0.1 eV, or by 0.3 for an early metal's d and 0.7 for a metal's p."}, "notes": ["Our DFT code projects the states on free atoms' orbitals, made orthogonal by Löwdin's method, and our own script averages over energy, so counts and shares are approximate.", "A shell's centre is the mean energy of the middle 80% of its filled states, over all its element's atoms, and its marks are the means around their 10% and 90% points. Its count includes its share of the bonds, so a formally empty shell has one too.", "Energies are from the Fermi level, and states are counted down to −12 eV, or −17 for Ge 4s and Ge 4p. A shell may have gaps between its marks, so its centre is a mean and needn't be a level. Weight in a distant band can pull a mark far out, and the centre too.", "Densities of states are of both spins, and are converged to about 5%, except beside narrow peaks and in dips. Those at the Fermi level are averaged over about 0.1 eV, so beside a steep edge they take in its tail.", "The rest of the states lies in shells that aren't named, such as most elements' outer s, or in no orbital, as between the atoms. Most metals' empty p shells aren't projected on, so their neighbours' counts and shares take in part of that weight.", "The empty d shell of Sr is projected on for the shares, and not for the counts.", "The d shell of Sr is wide enough to take in part of the neighbours' states, so its weight at the Fermi level can be too high."], "structure": {"cell": {"a": 11.501, "b": 4.539, "c": 12.114, "beta": 114.93}, "sites": [["Sr", "4i", 0.0939, 0, 0.387], ["Sr", "4i", 0.3038, 0, 0.8701], ["Ag", "4i", 0.0401, 0, 0.9075], ["Ag", "4i", 0.3893, 0, 0.3841], ["Ge", "4i", 0.4318, 0, 0.18]], "relaxed_in": "r²SCAN", "starting_structure": "a calculated one from the Alexandria database"}, "values": {"filled_shells": {"Ag 4d": {"electrons_per_atom": 9.9, "centre_eV": -4.88, "lower_mark_eV": -5.4, "upper_mark_eV": -4.3}, "Ge 4s": {"electrons_per_atom": 1.7, "centre_eV": -8.05, "lower_mark_eV": -8.8, "upper_mark_eV": -2.9}, "Ge 4p": {"electrons_per_atom": 3.9, "centre_eV": -1.64, "lower_mark_eV": -4.7, "upper_mark_eV": -0.3}}, "states_at_the_fermi_level_per_eV_per_atom": 0.53, "mean_states_per_eV_per_atom_in_ranges_from_the_fermi_level": {"−1.5 to 0 eV": 0.54, "−0.3 to 0 eV": 0.53, "0 to 0.3 eV": 0.42, "0 to 1.5 eV": 0.48}, "shares_at_the_fermi_level_percent": {"Ge 4p": 37, "Sr 4d": 37, "Ag 4d": 5, "Ge 4s": 1, "the rest": 20}, "states_at_the_fermi_level_per_eV_per_atom_of_its_element": {"Sr 4d": 0.49, "Ag 4d": 0.069, "Ge 4s": 0.016, "Ge 4p": 0.99}}, "ground_state": {"method": "r²SCAN", "program": "our DFT code", "energy_above_hull_meV_per_atom": 79, "magnetic_order": "none"}, "notes_on_the_results": {"notes": ["Within 1.5 eV of the Fermi level the density of states, per eV and atom and averaged over about 0.1 eV, is highest (0.77) at −0.55 eV. It stays above half of that from −1.28 to +0.18 eV. Within 1.5 eV of the Fermi level it is lowest (0.24) at the lower end of that range."]}, "run_times": {"this_property": ["Our DFT code, r²SCAN single point with density of states, 2 runs (10 atoms, 9×9×9 k-mesh, 16×16×16 k-mesh for the density of states): 3.9 to 4.5 min each on 16 vCPUs (Intel Xeon).", "Of these, the runs added for the analysis of the shells (methods run: r²SCAN) used 63 vCPU-minutes.", "Of these, the runs added for the analysis of the Fermi level (methods run: r²SCAN) used 71 vCPU-minutes.", "A calculation may also rest on runs that weren't added for it."]}}